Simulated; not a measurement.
{"material": "amorphous SiO₂/largely crystalline HfO₂ with an oxide layer of 50% Ca and 50% Pb", "family": "dipole layers between amorphous silica and largely crystalline hafnia", "design": {"dopant": "Ca", "codopant": "Pb", "share": 50}, "added_cations_1e14_per_cm2": {"Ca": 3.63, "Pb": 3.63}, "method": "Learned potentials made this structure. NEP89 quenched the two films, and PET-MAD relaxed them, and then, with every mass set to 25 u, melted the middle of the stack at 5000 K, held it at 3200 K for 4.5 ps, cooled it to 1400 K in 9 ps and then to 100 K, and relaxed it. r²SCAN at 500 eV (PAW, Γ point, dipole correction) then relaxed it for up to 12 steps, towards 0.12 eV/Å. Atoms tagged 0 stayed where the potentials put them, and those tagged 2 moved as one body. The undoped stacks' and crystalline oxides' values were calculated beforehand in the DFT code, with the same PAW files. A threshold shift is the vacuum step of a blank, which is the same stack with a layer of HfO₂, less this stack's.", "check_against_measurements": "This method missed its check: for six elements, differences between mean shifts were 0.32 V off, where 0.25 was allowed and predicting no change gives 0.44. That supports a large change's direction, and not its size. The other quantities are unchecked. No measured shift was compared for Ca. No measured shift was compared for Pb.", "limits": "There is no silicon channel, gate metal or fixed charge, and the layer was put at the interface by hand. The potentials have no explicit long-range electrostatics. PET-MAD's energies favour large dipoles more than r²SCAN's do, so it probably exaggerates differences between layers. The slab's free faces can set its gap. The melt's height is fixed by an assumed volume for each oxide, which the added thickness mostly repeats.", "note": "This is one small glass. Its step scatters from glass to glass by 0.6 to 1.2 V, depending on the layer, so only the mean of many is a prediction. A state's shares are as the DFT code divides it among the atoms, and another division would give other shares.", "zero_of_the_shifts": "The blank only adds HfO₂ to HfO₂, which should shift nothing, yet its vacuum step lies 0.26 ± 0.05 V from that of the stack with no layer, for an unknown cause. So the zero of these shifts is unsure by about that much, and those from the blank were mostly more negative than the measured ones.", "threshold_shift_of_all_cells_V": {"mean": -0.841, "standard_error": 0.073, "cells": 128, "mean_from_the_stack_with_no_layer": -0.576}, "r2SCAN": {"vacuum_step_hafnia_less_silica_eV": 0.607, "slab_gap_eV": 2.268, "highest_filled_state_shares": {"O": 0.9, "Si": 0.0, "Hf": 0.03, "Pb": 0.06, "Ca": 0.0}, "lowest_empty_state_shares": {"O": 0.55, "Si": 0.44, "Hf": 0.0, "Pb": 0.0, "Ca": 0.0}, "threshold_shift_V": -2.229, "largest_force_left_eV_per_angstrom": 0.06, "dopants": {"Ca": {"effective_coordination_number": 4.58, "oxygen_bond_angstrom": 2.315, "share_of_its_oxygens_on_Si": 0.5, "share_of_its_oxygens_on_Hf": 0.5}, "Pb": {"effective_coordination_number": 3.4, "oxygen_bond_angstrom": 2.316, "share_of_its_oxygens_on_Si": 0.5, "share_of_its_oxygens_on_Hf": 0.57}}, "Si_O_Si_bridges": 43, "oxygens_on_one_Si": 9, "O_O_bonds": 0}, "structure_from_the_learned_potentials": {"cell_angstrom": [10.5, 10.5, 29.0], "elements": "O Si O Si O O O Si Si Si Si O O O O O O O Si O O O O O O O O Si Si O O O Si Si Si Si O O O O O Si O Si Si O O Si O O O Si Si Si O O Si O O O O O O O O O O Si Si O O Si O O O O Hf O Hf O Hf O O O O O O O Hf O O O O Hf O Hf Hf Hf Hf Hf O O O O O O O O Hf Hf O O O O O O O O Hf Hf O O Hf O Hf O O Hf O Hf O Hf O O Hf O Hf O Hf Hf O Hf O O O O O Pb Ca O Ca O Pb Pb Pb Ca O Ca O O", "tags": "1110001101110111100011001101110100101100111100011110000000010000010000011221121111111212211212212211222212111121112221121222222221121121221211221111111111111111", "positions_angstrom": [[8.538, 4.468, 12.234], [4.132, 2.935, 11.872], [5.299, 6.386, 11.452], [8.991, 2.382, 6.37], [5.299, 9.043, 7.269], [9.316, 6.219, 5.284], [2.151, 0.285, 13.255], [8.82, 0.689, 11.803], [4.609, 7.704, 7.852], [2.06, 5.053, 11.243], [5.648, 5.134, 10.489], [1.876, 0.137, 10.485], [9.418, 9.768, 7.632], [10.403, 1.044, 11.942], [7.01, 5.356, 9.671], [2.648, 6.562, 11.08], [4.402, 5.145, 9.44], [3.86, 3.095, 8.158], [1.38, 1.75, 6.729], [6.755, 5.609, 5.277], [3.053, 4.144, 12.137], [4.461, 7.846, 9.463], [10.026, 8.776, 5.283], [5.055, 3.831, 6.018], [7.514, 7.583, 14.158], [8.423, 1.329, 10.246], [8.08, 2.36, 7.724], [4.08, 7.407, 11.017], [9.56, 5.42, 11.535], [9.417, 7.033, 11.912], [10.437, 7.407, 7.482], [7.94, 1.233, 12.967], [5.292, 5.45, 5.95], [2.692, 6.386, 6.301], [2.781, 1.063, 9.512], [8.342, 5.941, 8.91], [8.717, 5.649, 15.332], [9.558, 5.487, 9.861], [0.071, 2.704, 6.642], [8.96, 0.892, 5.666], [1.951, 4.335, 9.77], [1.228, 0.096, 11.966], [0.618, 5.074, 11.946], [9.834, 8.478, 11.42], [9.948, 10.167, 6.133], [8.339, 5.241, 7.469], [8.464, 3.611, 5.451], [7.819, 1.251, 8.826], [0.648, 9.04, 12.228], [3.93, 8.589, 12.073], [5.541, 3.691, 11.276], [4.161, 2.634, 6.635], [5.199, 0.071, 7.784], [8.218, 5.172, 5.85], [0.951, 0.298, 6.131], [2.693, 2.35, 5.964], [10.4, 7.28, 5.851], [2.547, 5.174, 7.394], [3.906, 0.121, 8.762], [10.33, 8.615, 9.868], [8.208, 7.57, 8.751], [5.4, 6.366, 7.317], [3.919, 6.022, 5.267], [6.625, 0.3, 8.492], [1.715, 1.569, 8.292], [3.525, 2.059, 10.588], [4.995, 1.237, 6.658], [9.597, 8.398, 8.482], [3.162, 4.442, 8.722], [3.12, 7.67, 7.195], [1.366, 6.71, 5.449], [7.262, 6.113, 14.854], [5.084, 3.398, 17.469], [1.898, 9.784, 23.729], [1.899, 6.287, 23.733], [3.168, 10.039, 19.318], [4.322, 4.332, 19.245], [1.896, 2.784, 23.729], [7.002, 9.8, 18.187], [0.178, 6.337, 19.972], [4.5, 1.06, 19.619], [3.118, 2.422, 19.131], [2.574, 7.716, 18.598], [8.124, 6.35, 19.854], [7.622, 2.617, 15.852], [4.303, 4.537, 21.72], [8.072, 7.96, 17.938], [9.552, 4.542, 21.718], [3.049, 8.035, 23.305], [5.575, 9.779, 20.118], [0.28, 9.728, 20.07], [9.556, 8.034, 21.72], [5.36, 6.354, 20.078], [3.045, 1.035, 23.302], [6.824, 1.037, 21.916], [1.21, 6.301, 18.15], [0.463, 9.785, 22.2], [5.714, 6.286, 22.204], [4.259, 8.18, 19.569], [9.354, 8.052, 19.622], [9.549, 1.041, 21.717], [1.578, 4.537, 21.915], [9.589, 9.789, 23.668], [9.587, 2.789, 23.669], [0.108, 8.204, 17.946], [9.591, 6.286, 23.675], [8.381, 0.889, 17.809], [6.376, 6.61, 16.186], [1.584, 9.674, 18.126], [9.08, 4.527, 19.609], [6.828, 4.538, 21.914], [5.744, 0.916, 18.039], [0.205, 2.811, 20.07], [8.255, 9.806, 19.789], [4.299, 1.036, 21.719], [7.15, 6.286, 23.732], [4.34, 9.787, 23.677], [1.604, 2.91, 16.301], [6.983, 2.647, 17.758], [8.294, 1.037, 23.301], [5.515, 8.348, 18.048], [4.34, 6.284, 23.673], [8.299, 8.036, 23.304], [1.583, 8.036, 21.913], [3.045, 4.534, 23.303], [7.147, 2.788, 23.73], [6.83, 8.035, 21.915], [5.71, 2.788, 22.203], [7.149, 9.785, 23.73], [9.522, 1.006, 19.571], [0.585, 1.008, 18.198], [5.711, 9.785, 22.204], [7.471, 4.624, 18.147], [8.227, 2.675, 19.53], [0.46, 2.787, 22.2], [0.891, 6.315, 16.214], [8.297, 4.537, 23.303], [1.574, 1.036, 21.913], [1.373, 2.943, 18.289], [0.462, 6.287, 22.204], [5.531, 2.827, 20.074], [6.634, 6.474, 18.301], [4.305, 8.042, 21.722], [4.337, 2.786, 23.672], [7.31, 9.786, 16.08], [8.655, 9.578, 11.596], [4.522, 2.263, 13.25], [8.829, 0.843, 15.499], [6.933, 3.208, 13.313], [6.231, 5.054, 14.233], [2.823, 1.409, 15.136], [4.678, 5.802, 17.909], [5.839, 8.672, 14.995], [4.46, 4.905, 15.858], [2.547, 8.545, 13.827], [10.438, 4.4, 15.662], [2.242, 10.023, 16.32], [9.426, 7.674, 16.008], [10.36, 4.467, 18.011], [2.398, 4.767, 18.759]]}, "structure_after_r2SCAN": {"cell_angstrom": [10.5, 10.5, 29.0], "elements": "O Si O Si O O O Si Si Si Si O O O O O O O Si O O O O O O O O Si Si O O O Si Si Si Si O O O O O Si O Si Si O O Si O O O Si Si Si O O Si O O O O O O O O O O Si Si O O Si O O O O Hf O Hf O Hf O O O O O O O Hf O O O O Hf O Hf Hf Hf Hf Hf O O O O O O O O Hf Hf O O O O O O O O Hf Hf O O Hf O Hf O O Hf O Hf O Hf O O Hf O Hf O Hf Hf O Hf O O O O O Pb Ca O Ca O Pb Pb Pb Ca O Ca O O", "tags": "1110001101110111100011001101110100101100111100011110000000010000010000011221121111111212211212212211222212111121112221121222222221121121221211221111111111111111", "positions_angstrom": [[8.689, 4.432, 12.111], [4.195, 2.959, 11.763], [5.313, 6.411, 11.412], [8.991, 2.382, 6.37], [5.299, 9.043, 7.269], [9.316, 6.219, 5.284], [2.159, 0.492, 13.14], [8.806, 0.744, 11.718], [4.609, 7.704, 7.852], [2.138, 5.119, 11.237], [5.643, 5.186, 10.434], [1.841, 0.12, 10.448], [9.418, 9.768, 7.632], [10.379, 1.102, 11.87], [7.024, 5.371, 9.653], [2.711, 6.613, 11.059], [4.406, 5.178, 9.381], [3.86, 3.095, 8.158], [1.38, 1.75, 6.729], [6.755, 5.609, 5.277], [3.12, 4.16, 12.102], [4.493, 7.864, 9.445], [10.026, 8.776, 5.283], [5.055, 3.831, 6.018], [7.713, 8.082, 13.454], [8.391, 1.45, 10.228], [8.08, 2.36, 7.724], [4.126, 7.498, 11.032], [9.657, 5.447, 11.442], [9.466, 7.048, 11.771], [10.437, 7.407, 7.482], [7.882, 1.277, 12.861], [5.292, 5.45, 5.95], [2.692, 6.386, 6.301], [2.765, 1.039, 9.51], [8.342, 5.941, 8.91], [9.045, 6.324, 14.761], [9.62, 5.481, 9.775], [0.071, 2.704, 6.642], [8.96, 0.892, 5.666], [1.968, 4.362, 9.786], [1.202, 0.135, 11.943], [0.702, 5.152, 11.968], [9.843, 8.535, 11.382], [9.948, 10.167, 6.133], [8.339, 5.241, 7.469], [8.464, 3.611, 5.451], [7.775, 1.291, 8.835], [0.576, 9.122, 12.281], [4.043, 8.7, 12.033], [5.568, 3.709, 11.14], [4.161, 2.634, 6.635], [5.199, 0.071, 7.784], [8.218, 5.172, 5.85], [0.951, 0.298, 6.131], [2.693, 2.35, 5.964], [10.4, 7.28, 5.851], [2.547, 5.174, 7.394], [3.906, 0.121, 8.762], [10.387, 8.616, 9.833], [8.208, 7.57, 8.751], [5.4, 6.366, 7.317], [3.919, 6.022, 5.267], [6.625, 0.3, 8.492], [1.715, 1.569, 8.292], [3.523, 2.066, 10.544], [4.995, 1.237, 6.658], [9.597, 8.398, 8.482], [3.162, 4.442, 8.722], [3.12, 7.67, 7.195], [1.366, 6.71, 5.449], [7.546, 6.675, 14.297], [5.381, 4.096, 16.841], [2.26, 10.487, 23.075], [2.261, 6.989, 23.079], [3.492, 10.706, 18.768], [4.624, 5.034, 18.625], [2.258, 3.486, 23.075], [7.329, 10.46, 17.591], [0.52, 7.017, 19.322], [4.815, 1.747, 18.97], [3.436, 3.112, 18.483], [2.871, 8.381, 18.036], [8.452, 7.007, 19.256], [7.869, 3.178, 15.319], [4.665, 5.239, 21.066], [8.364, 8.614, 17.383], [9.915, 5.244, 21.064], [3.411, 8.738, 22.651], [5.935, 10.477, 19.455], [0.624, 10.414, 19.433], [9.918, 8.737, 21.066], [5.69, 7.037, 19.43], [3.407, 1.737, 22.648], [7.186, 1.74, 21.262], [1.519, 6.985, 17.487], [0.825, 10.487, 21.546], [6.076, 6.988, 21.55], [4.599, 8.866, 18.93], [9.658, 8.699, 19.011], [9.912, 1.743, 21.063], [1.94, 5.239, 21.261], [9.951, 10.491, 23.014], [9.949, 3.491, 23.015], [0.398, 8.858, 17.316], [9.953, 6.989, 23.021], [8.67, 1.583, 17.246], [6.717, 7.31, 15.589], [1.864, 10.31, 17.672], [9.433, 5.222, 18.961], [7.19, 5.24, 21.26], [6.038, 1.565, 17.373], [0.542, 3.531, 19.399], [8.607, 10.483, 19.17], [4.661, 1.738, 21.065], [7.512, 6.988, 23.078], [4.702, 10.49, 23.023], [1.892, 3.602, 15.663], [7.257, 3.322, 17.217], [8.657, 1.739, 22.647], [5.821, 9.033, 17.397], [4.702, 6.986, 23.019], [8.661, 8.738, 22.649], [1.945, 8.738, 21.259], [3.408, 5.236, 22.649], [7.509, 3.491, 23.076], [7.192, 8.737, 21.261], [6.072, 3.49, 21.549], [7.511, 10.487, 23.076], [9.85, 1.708, 18.942], [0.914, 1.684, 17.556], [6.073, 10.488, 21.55], [7.805, 5.299, 17.517], [8.568, 3.374, 18.934], [0.822, 3.489, 21.546], [1.327, 7.105, 15.498], [8.659, 5.239, 22.649], [1.936, 1.738, 21.259], [1.69, 3.655, 17.639], [0.824, 6.99, 21.55], [5.881, 3.508, 19.382], [6.948, 7.126, 17.672], [4.667, 8.744, 21.068], [4.699, 3.488, 23.018], [7.874, 10.309, 15.502], [8.659, 9.653, 11.4], [4.668, 2.32, 13.125], [9.266, 1.521, 15.034], [7.02, 3.409, 13.198], [6.562, 5.488, 13.839], [3.015, 1.902, 14.7], [4.98, 6.492, 17.274], [6.251, 9.426, 14.303], [4.705, 5.569, 15.26], [2.794, 8.878, 14.167], [10.872, 5.155, 14.87], [2.624, 10.504, 15.858], [9.554, 8.423, 15.416], [10.702, 5.211, 17.316], [2.721, 5.462, 18.083]]}, "run_times": ["melt and quench of 2 cells with the learned potential PET-MAD, 64 runs (160 atoms): 2,418 to 5,605 s each on 4 vCPUs (AMD EPYC, Intel Xeon).", "r²SCAN relaxation, 128 runs (160 atoms): 101 to 1,026 s each on 16 vCPUs (AMD EPYC, Intel Xeon).", "HSE06 single point, 4 runs (160 atoms): 413 to 654 s each on 16 vCPUs (AMD EPYC)."]}